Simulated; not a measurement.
{"formula": "MnPd7Sb2As2", "space_group": "I4/mmm", "property": "magnetocrystalline anisotropy and orbital moments", "method": {"name": "r²SCAN with spin–orbit coupling, in the projected form, by second variation, summed by tetrahedra", "program": "dft", "known_error": "On 20 ferromagnetic metals in our tests, given their measured structures and orders, it had the measured easy direction for 16 and the anisotropy constant within a factor of two for 10, but another order can reverse its sign. r²SCAN has no unique form for spins that can tilt. On 60 random magnets with small cells, in the DFT code but with smearing, older PAW data and coarser k-meshes, the spin–orbit part in its multicollinear form, which we trust less, differed from the projected form's by a median of 21%, and had the other sign for 6. In the projected form, second variation came within 10% of self-consistent runs for 56 of the 58 of those that had both."}, "notes": ["The anisotropy is for 0 K, and includes the dipolar energy. We haven't tested the orbital moments against measurements.", "An element's sites are numbered as they come in the structure.", "The remaining notes are on the crystal's structure and ground state.", "r²SCAN can give a metal moments that are too large, or that the real one lacks, and can choose the wrong order."], "caution": "Some of these results are doubtful; see the notes after them.", "values": {"anisotropy_constant_MJ_per_m3": -0.1, "anisotropy_energy_meV_per_magnetic_atom": -0.14, "easy_plane_at_right_angles_to": "c", "direction_is_clear_of_the_k_point_error": true, "field_that_turns_it_out_of_the_plane_T": 1.2, "spin_magnetisation_T": 0.22, "orbital_moments_μB": {"spins along c": {"Mn": 0.013, "Pd1": 0.008}, "spins along a": {"Mn": 0.013, "Pd1": 0.007}}}, "structure": {"cell": {"a": 3.882, "c": 30.097}, "sites": [["Mn", "2a", 0, 0, 0], ["Pd", "2b", 0, 0, 0.5], ["Pd", "4e", 0, 0, 0.3022], ["Pd", "8g", 0, 0.5, 0.0666], ["Sb", "4e", 0, 0, 0.2131], ["As", "4e", 0, 0, 0.3842]], "relaxed_in": "r²SCAN", "starting_structure": "a calculated one from the Alexandria database"}, "ground_state": {"method": "r²SCAN", "program": "dft", "energy_above_hull_meV_per_atom": 79, "magnetic_order": "ferromagnetic"}, "notes_on_the_results": {"notes": ["Spin–orbit coupling is added to the collinear state by second variation. In r²SCAN the spin moments within atomic spheres are Mn 4.18, Pd1 0.13, Pd3 0.03, As −0.03 μB.", "The spins lie in the plane at right angles to c. Along c they cost 0.144 meV per magnetic atom more, so K = −0.102 MJ/m³, to within about 0.006 from the k-points and how they are summed.", "In meV per magnetic atom, the energy along a less that along c is made of −0.063 from spin–orbit coupling in second variation with smearing, +0.013 from removing the smearing and −0.094 from the dipolar fields between the atoms (without a sample's shape). Half the change in each element's spin–orbit energy is Mn +0.103, Pd −0.108, Sb −0.009, As −0.048. That splits what two elements cause together equally between them, and would add up to the first part if second order were exact.", "Orbital moments are means over a site's atoms, projected on orthogonalised (Löwdin) atomic orbitals, in second variation, and positive where parallel to the atom's spin.", "As a magnet it has no easy axis, and so no magnetic hardness.", "The elements' parts nearly cancel, so second variation may be far off a self-consistent result.", "The dipolar part is summed over the spin density of the run without spin–orbit coupling. It leaves out each atom's field on itself, taking an atom to be all the points that lie nearest to it. With touching spheres as the atoms, it would be −0.093 meV per magnetic atom, in place of −0.094.", "In its projected form, r²SCAN sees the spin density only along the direction that is being tested, so a tilt of the spins away from that direction has no exchange field.", "The finest k-mesh has 1,600 points. The directions' energies are summed on it by tetrahedra, which have no smearing but converge more slowly with the k-mesh. The density, the spin and orbital moments and the elements' shares have a Gaussian smearing of 0.1 eV. The PAW data and the cutoff, of 528 eV, are the defaults of the DFT code."]}, "run_times": {"this_property": ["r²SCAN single point (12 atoms, 200 k-points, spin-polarised): 53 s on 4 vCPUs (Intel Xeon).", "NumPy and SciPy, dipolar sum over the spin density: 11 s on 4 vCPUs (Intel Xeon).", "r²SCAN single point with force-theorem magnetic anisotropy, continued from the converged state, 2 runs (12 atoms, 200 k-points, spin-polarised): 3.7 min and 6.2 min (1,600-point k-mesh for the non-self-consistent bands) on 4 vCPUs (Intel Xeon).", "Together these used 44 vCPU-minutes."]}}